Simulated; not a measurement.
{"formula": "Mg2Rh3O8", "space_group": "C2/m", "property": "relaxed structure and formation energy", "method": {"name": "r²SCAN", "program": "dft", "known_error": "On oxides and halides in our tests, it missed measured formation enthalpies by 0.07 eV per atom and volumes by 1% on average. Its competing phases and elements may have used any of our builds. Put on one zero, their energies agreed within 0.13 meV per atom in nine of ten, but about one magnetic run in fifty ended in another state."}, "notes": ["A learned potential took the relaxation's first steps, and DFT finished it. No distortion of lower symmetry was looked for, except any that an order of spins or orbitals brings, so the crystal may be unstable against one.", "The hull is built from a list of measured and predicted phases of these elements, in the same method. Most of those were relaxed by a learned potential and then loosely by DFT, which in a few left the potential's cell as it was.", "In our tests the cohesive energies of 22 transition metals missed by 0.4 eV per atom on average, and a compound carries its elements' errors in proportion.", "The states at the Fermi level are averaged over about 0.1 eV.", "A label such as Rh1 counts that element's sites, in the structure's order.", "The formation energy is relative to hcp Mg, fcc Rh and O₂ molecules.", "Without a U, r²SCAN can turn an insulating oxide or halide with moments into a metal.", "The calculation leaves out spin–orbit coupling, which is strong on Rh, and can change or remove the moments, and with them the order and any gap.", "r²SCAN can give a metal moments that are too large, or that the real one lacks, and can choose the wrong order."], "caution": "Some of these results are doubtful; see the notes after them.", "structure": {"cell": {"a": 9.676, "b": 5.94, "c": 5.183, "beta": 100.89}, "sites": [["Mg", "4i", 0.2902, 0, 0.9195], ["Rh", "2a", 0, 0, 0], ["Rh", "4h", 0, 0.2563, 0.5], ["O", "4i", 0.1016, 0, 0.3723], ["O", "4i", 0.3943, 0, 0.6202], ["O", "8j", 0.121, 0.2298, 0.8602]], "relaxed_in": "r²SCAN", "before_relaxation": {"source": "a calculated one from the Alexandria database", "space_group": "C2/m", "cell": {"a": 9.822, "b": 6.01, "c": 5.28, "beta": 101.73}, "sites": [["Mg", "4i", 0.2908, 0, 0.9156], ["Rh", "2a", 0, 0, 0], ["Rh", "4h", 0, 0.2581, 0.5], ["O", "4i", 0.0981, 0, 0.373], ["O", "4i", 0.3911, 0, 0.6175], ["O", "8j", 0.1214, 0.2299, 0.8627]]}}, "values": {"formation_energy_eV_per_atom": -1.47, "energy_above_hull_meV_per_atom": 106, "cohesive_energy_eV_per_atom": 4.74, "band_gap_eV": 0.0, "states_at_fermi_level_per_eV_per_atom": 0.36, "unenhanced_sommerfeld_coefficient_mJ_per_K2_per_mol_of_atoms": 0.85, "density_g_per_cm3": 5.51, "volume_Å3_per_atom": 11.25, "magnetic_order": "antiferromagnetic", "kind_of_order_is_decided_in_this_method": false, "net_moment_μB_per_formula_unit": 0.0, "dimensions_of_bonding": 3, "is_polar": false, "nearest_neighbours_Å": {"Rh–O": 1.94, "Mg–O": 2.0}, "neighbours": {"Mg": "5 O (1 at 2.00, 2 at 2.06 and 2 at 2.11 Å) [distorted MgO₅ square pyramid]", "Rh1": "6 O (2 at 1.99 and 4 at 2.02 Å) [RhO₆ octahedron, angles 82 to 98°]", "Rh2": "6 O (2 at 1.94, 2 at 1.99 and 2 at 2.01 Å) [RhO₆ octahedron, angles 80 to 98°]", "O1": "3 Rh at 1.99 Å", "O2": "2 Rh at 1.94 Å and 1 Mg at 2.00 Å", "O3": "2 Rh at 2.01 and 2.02 Å and 2 Mg at 2.06 and 2.11 Å"}, "shortest_distances_of_other_pairs_Å": {"Rh–Rh": 2.89, "Mg–Rh": 2.92, "Mg–Mg": 3.22}, "lowest_mixture_of_other_formulas": [{"formula": "RhO2", "space_group": "P4_2/mnm", "share_of_atoms": 0.692, "formation_energy_eV_per_atom": -0.956, "structure_is_from": "the Materials Project"}, {"formula": "MgO", "space_group": "Fm-3m", "share_of_atoms": 0.308, "formation_energy_eV_per_atom": -2.973, "structure_is_from": "the Materials Project"}], "energy_above_that_mixture_meV_per_atom": 106}, "notes_on_the_results": {"notes": ["Through its 5 O, Mg shares edges with 2 Mg and 1 Rh, and corners with 8 Rh. Through its 6 O, Rh1 shares edges with 2 Mg and 4 Rh, and corners with 4 Mg. Through its 6 O, Rh2 shares edges with 4 Rh, and corners with 6 Mg.", "Another structure of this formula, one built by analogy in space group P6_3mc, lies 36 meV per atom below the crystal. That structure has a formation energy of −1.507 eV per atom and 11.1 Å³ per atom, and is listed with 26 atoms in its primitive cell. On its own mesh of k-points, that structure's gap is 0.3 eV in r²SCAN (a full calculation may find another magnetic order, and a gap that differs by about 1 eV).", "The magnetic order is undecided, since the lowest states are too close to rank with confidence."]}, "run_times": {"relaxation_and_ground_state": ["The learned potential PET-MAD, first guess at the structure, which DFT may not use (13 atoms): 14 s on 4 vCPUs (AMD EPYC).", "r²SCAN single point, 9 runs (13 atoms): from 8 s (135 k-points, light settings) to 32 s (135 k-points, spin-polarised, light settings) on 4 vCPUs (AMD EPYC), summing to 2.6 min.", "r²SCAN single point, 14 runs (spin-polarised): from 7 s (13 atoms, 192 k-points, light settings) to 33 s (26 atoms, 360 k-points) on 16 vCPUs (AMD EPYC), summing to 3.5 min.", "r²SCAN relaxation, 5 runs (spin-polarised): from 18 s (13 atoms, 288 k-points, 8 steps) to 84 s (26 atoms, 360 k-points, 2 steps) on 16 vCPUs (AMD EPYC), summing to 4.3 min.", "r²SCAN single point with band energies (26 atoms, 360 k-points, bands at 251 k-points, spin-polarised): 53 s on 16 vCPUs (AMD EPYC).", "Together these used 2.5 vCPU-hours."]}}